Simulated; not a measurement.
{"formula": "ThZn2", "space_group": "P6/mmm", "property": "electric field gradients and quadrupole couplings", "method": {"name": "r²SCAN", "program": "dft", "known_error": "In our tests on 74 crystals, 83 quadrupole couplings of various elements lay typically 10% from the measured ones, and within 25% four times in five, though small ones can be far off."}, "notes": ["The gradients are for atoms at rest. Vzz is the tensor's principal value of largest size. A coupling is the size of eQVzz/h, for the isotope's tabulated quadrupole moment Q (Stone, IAEA, INDC(NDS)-0833, 2021).", "Spin–orbit coupling is left out, which can move the gradients at and beside Th. In our tests it moved some heavy elements' by next to nothing, and Bi's in Bi₂Se₃ by over half.", "We haven't compared a gradient at Th with measurement, so the known error doesn't cover it.", "The remaining notes are on the crystal's structure and ground state.", "A real form can lie above another if it is made at high pressure or temperature. DFT can also misrank two forms, as r²SCAN puts rutile above anatase, and hcp Co above bcc."], "caution": "Some of these results are doubtful; see the notes after them.", "structure": {"cell": {"a": 4.52, "c": 3.633}, "sites": [["Th", "1a", 0, 0, 0], ["Zn", "2d", "1/3", "2/3", 0.5]], "relaxed_in": "r²SCAN", "starting_structure": "a measured one from the Crystallography Open Database"}, "values": {"sites": {"Th": {"Vzz_1e21_V_per_m2": 11.1, "asymmetry": 0.0, "isotope": "229Th", "quadrupole_coupling_size_MHz": 831, "highest_NQR_line_MHz": 249}, "Zn": {"Vzz_1e21_V_per_m2": 4.91, "asymmetry": 0.0, "Vzz_axis": "along c", "isotope": "67Zn", "quadrupole_coupling_size_MHz": 14.5, "highest_NQR_line_MHz": 4.35}}}, "ground_state": {"method": "r²SCAN", "program": "dft", "energy_above_hull_meV_per_atom": 22, "magnetic_order": "none"}, "notes_on_the_results": {"notes": ["At Th, a coarser mesh of k-points may change the gradient by up to a quarter, or by 0.04 × 10²¹ V/m² where it is small.", "The remaining notes are on the crystal's structure and ground state.", "The crystal lies 22 meV per atom above another structure of this formula, one built by analogy with a form of ThHg₂, in space group P6_3/mmc."]}, "run_times": {"this_property": ["r²SCAN single point with electric field gradients (3 atoms, 19,375 k-points): 13 s on 16 vCPUs (AMD EPYC).", "r²SCAN single point with electric field gradients (3 atoms, 7,452 k-points): 15 s on 4 vCPUs (AMD EPYC).", "Together these used 4.5 vCPU-minutes."]}}